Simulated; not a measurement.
{"formula": "C3H4N4", "space_group": "P-1", "property": "electric field gradients and quadrupole couplings", "method": {"name": "r²SCAN+rVV10", "program": "dft", "known_error": "In our tests on 74 crystals, 83 quadrupole couplings of various elements lay typically 10% from the measured ones, and within 25% four times in five, though small ones can be far off."}, "notes": ["The gradients are for atoms at rest. Vzz is the tensor's principal value of largest size. A coupling is the size of eQVzz/h, for the isotope's tabulated quadrupole moment Q (Stone, IAEA, INDC(NDS)-0833, 2021). A site's number counts its element's sites in the structure's order.", "Our tests had no ²H, and no ¹⁴N in a molecule. Where water or a CH₃, NH₃ or NH₄ group turns, a measured coupling is an average, and can be far smaller.", "The remaining notes are on the crystal's structure and ground state.", "In a crystal of molecules, the gap in r²SCAN+rVV10 was typically 35 to 45% narrower than by G₀W₀ in our tests."], "caution": "Some of these results are doubtful; see the notes after them.", "structure": {"cell": {"a": 5.042, "b": 6.057, "c": 6.766, "alpha": 85.29, "beta": 79.27, "gamma": 78.75}, "sites": [["C", "2i", 0.1083, 0.4871, 0.2024], ["C", "2i", 0.1925, 0.1226, 0.6876], ["C", "2i", 0.2929, 0.3228, 0.6353], ["H", "2i", 0.1941, 0.1479, 0.1654], ["H", "2i", 0.3088, 0.9577, 0.6475], ["H", "2i", 0.4522, 0.3021, 0.0473], ["H", "2i", 0.4967, 0.3212, 0.5471], ["N", "2i", 0.0583, 0.8721, 0.2083], ["N", "2i", 0.1441, 0.52, 0.687], ["N", "2i", 0.2115, 0.6792, 0.1495], ["N", "2i", 0.2704, 0.2948, 0.1427]], "relaxed_in": "r²SCAN+rVV10", "starting_structure": "a measured one from the Crystallography Open Database"}, "values": {"sites": {"C1": {"Vzz_1e21_V_per_m2": 2.57, "asymmetry": 0.16}, "C2": {"Vzz_1e21_V_per_m2": 1.87, "asymmetry": 0.87}, "C3": {"Vzz_1e21_V_per_m2": 4.16, "asymmetry": 0.38}, "H1": {"Vzz_1e21_V_per_m2": 2.84, "asymmetry": 0.19, "isotope": "2H", "quadrupole_coupling_size_MHz": 0.197, "highest_NQR_line_MHz": 0.157}, "H2": {"Vzz_1e21_V_per_m2": 2.86, "asymmetry": 0.09, "isotope": "2H", "quadrupole_coupling_size_MHz": 0.198, "highest_NQR_line_MHz": 0.153}, "H3": {"Vzz_1e21_V_per_m2": 2.93, "asymmetry": 0.2, "isotope": "2H", "quadrupole_coupling_size_MHz": 0.202, "highest_NQR_line_MHz": 0.162}, "H4": {"Vzz_1e21_V_per_m2": 2.67, "asymmetry": 0.08, "isotope": "2H", "quadrupole_coupling_size_MHz": 0.184, "highest_NQR_line_MHz": 0.142}, "N1": {"Vzz_1e21_V_per_m2": -11.6, "asymmetry": 0.22, "Vzz_axis": "at 72° to its shortest bond (to N)", "isotope": "14N", "quadrupole_coupling_size_MHz": 5.73, "highest_NQR_line_MHz": 4.62}, "N2": {"Vzz_1e21_V_per_m2": -8.64, "asymmetry": 0.13, "Vzz_axis": "at 54° to its shortest bond (to C)", "isotope": "14N", "quadrupole_coupling_size_MHz": 4.27, "highest_NQR_line_MHz": 3.34}, "N3": {"Vzz_1e21_V_per_m2": -8.36, "asymmetry": 0.52, "Vzz_axis": "at 67° to its shortest bond (to N)", "isotope": "14N", "quadrupole_coupling_size_MHz": 4.13, "highest_NQR_line_MHz": 3.64}, "N4": {"Vzz_1e21_V_per_m2": -6.32, "asymmetry": 0.5, "Vzz_axis": "at 86° to the line to its nearest atom, an H", "isotope": "14N", "quadrupole_coupling_size_MHz": 3.12, "highest_NQR_line_MHz": 2.73}}}, "ground_state": {"method": "r²SCAN+rVV10", "program": "dft", "energy_above_hull_meV_per_atom": 246, "magnetic_order": "none"}, "notes_on_the_results": {"notes": ["By Löwdin's projections, N1's p orbital along the axis of Vzz holds 1.57 electrons, and the two across it 1.06 each on average; N2's p orbital along the axis of Vzz holds 1.60 electrons, and the two across it 1.16 each on average; N3's p orbital along the axis of Vzz holds 1.54 electrons, and the two across it 1.13 each on average. These counts move charge from anions to cations, so they compare only between sites with like neighbours, and to about 0.03 electron. In our tests such counts followed large changes of a gradient, but not always those of about 10%.", "Where the asymmetry is near 1, Vzz's sign and axis say little.", "The remaining notes are on the crystal's structure and ground state.", "Its volume ends 8% smaller than in the measured structure from which it began. The calculation leaves out thermal and zero-point expansion."]}, "run_times": {"this_property": ["r²SCAN+rVV10 single point with electric field gradients (22 atoms, 210 k-points): 9 s on 16 vCPUs (AMD EPYC).", "r²SCAN+rVV10 single point (22 atoms, 210 k-points): 13 s on 16 vCPUs (AMD EPYC).", "Together these used 5.9 vCPU-minutes."]}}